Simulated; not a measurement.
{"formula": "MnTa3S6", "space_group": "P6_322", "property": "electric field gradients and quadrupole couplings", "method": {"name": "r²SCAN", "program": "dft", "known_error": "In our tests on 74 crystals, none a known magnet or with a U, 83 quadrupole couplings lay typically 10% from the measured ones, but small ones can be far off, and in four salts with nearly degenerate d orbitals Fe's Mössbauer splittings were mostly 1.6 to 3 times too large."}, "notes": ["The gradients are for atoms at rest. Vzz is the tensor's principal value of largest size. A coupling is the size of eQVzz/h, for the isotope's tabulated quadrupole moment Q (Stone, IAEA, INDC(NDS)-0833, 2021). A site's number counts its element's sites in the structure's order.", "Spin–orbit coupling is left out, which can move the gradients at and beside Ta. In our tests it moved some heavy elements' by next to nothing, and Bi's in Bi₂Se₃ by over half.", "The gradients are those of the magnetic state, whose order, uneven filling of the orbitals or slight distortion can give a site a gradient or an asymmetry that the structure's symmetry forbids. Where it makes a site's atoms differ, the largest is given. An NQR line leaves out the hyperfine field of that order, which would split it.", "The remaining notes are on the crystal's structure and ground state.", "Without a U, r²SCAN can turn an insulating sulfide or selenide with moments into a metal, as r²SCAN did GaV₄S₈ in our tests, though most such metals had no gap in HSE06 either.", "r²SCAN can give a metal moments that are too large, or that the real one lacks, and can choose the wrong order."], "caution": "Some of these results are doubtful; see the notes after them.", "values": {"sites": {"Mn": {"Vzz_1e21_V_per_m2": -2.97, "asymmetry": 0.0, "Vzz_axis": "along c", "isotope": "55Mn", "quadrupole_coupling_size_MHz": 23.7, "highest_NQR_line_MHz": 7.11}, "Ta1": {"Vzz_1e21_V_per_m2": -7.95, "asymmetry": 0.0, "isotope": "181Ta", "quadrupole_coupling_size_MHz": 609, "highest_NQR_line_MHz": 131}, "Ta2": {"Vzz_1e21_V_per_m2": -7.42, "asymmetry": 0.0, "isotope": "181Ta", "quadrupole_coupling_size_MHz": 568, "highest_NQR_line_MHz": 122}, "S": {"Vzz_1e21_V_per_m2": 2.79, "asymmetry": 0.6, "isotope": "33S", "quadrupole_coupling_size_MHz": 4.68, "highest_NQR_line_MHz": 2.47}}}, "structure": {"cell": {"a": 5.788, "c": 12.638}, "sites": [["Mn", "2c", "1/3", "2/3", 0.25], ["Ta", "2a", 0, 0, 0], ["Ta", "4f", "1/3", "2/3", 0.5011], ["S", "12i", -0.0023, 0.3304, 0.1232]], "relaxed_in": "r²SCAN", "starting_structure": "a calculated one from the Materials Project"}, "ground_state": {"method": "r²SCAN", "program": "dft", "energy_above_hull_meV_per_atom": 0, "magnetic_order": "ferromagnetic"}, "notes_on_the_results": {"notes": ["By Löwdin's projections, Mn's d orbitals hold 5.40 electrons, and dxy + dx²−y² − (dxz + dyz)/2 − dz² is −0.10, with z along the axis of Vzz. These counts move charge from anions to cations, so they compare only between sites with like neighbours, and to about 0.03 electron. A positive imbalance makes Vzz more positive, but uneven p orbitals, which aren't counted, often outweigh it.", "At Ta1, Ta2 and S, a coarser mesh of k-points may change the gradient by up to a quarter, or by 0.04 × 10²¹ V/m² where it is small."]}, "run_times": {"this_property": ["r²SCAN single point with electric field gradients, 2 runs (20 atoms, spin-polarised): 44 s (324 k-points) and 56 s (605 k-points) on 16 vCPUs (AMD EPYC).", "r²SCAN single point (20 atoms, 324 k-points, spin-polarised): 73 s on 16 vCPUs (Intel Xeon).", "Together these used 46 vCPU-minutes."]}}